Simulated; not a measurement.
{"defect": "Al in place of Zr", "place": "1.3 Å into the amorphous ZrO₂ from interface 1, amorphous ZrO₂ under amorphous Al₂O₃", "stack": "amorphous ZrO₂ on amorphous Al₂O₃", "series": ["Al on the Zr site of amorphous ZrO₂ in a stack of amorphous ZrO₂ on amorphous Al₂O₃, by its depth at interface 1, amorphous ZrO₂ under amorphous Al₂O₃"], "model": "The clean cell has 250 atoms and is 11.0 × 11.0 Å in the plane. It repeats 12 Å of amorphous ZrO₂ and 11 Å of amorphous Al₂O₃, with no vacuum. The periodic stack has 12 Å of amorphous ZrO₂ and 11 Å of amorphous Al₂O₃, with two abrupt interfaces and no hydrogen. Both glasses were melted and quenched together, with walls to keep their cations from mixing, on the learned potential NEP89, and then annealed on the learned potential PET-MAD, while a restraint kept the layers from polarising along the normal. This one was chosen from 8 that r²SCAN relaxed, by their energies, gaps, built-in fields and odd coordinations. It was made with Hf, of which Zr then replaced all. r²SCAN aged it by keeping whichever of 294 local disturbances lowered it, and relaxed its atoms and its period at a fixed area. The glass rearranged a little on that replacement, with atoms moving by up to 1.3 Å. It is one model of many possible local structures.", "method": "Plane-wave PAW DFT in our DFT code, with waves that fade out about a cutoff of 510 eV and end at 561, the one k-point (¼, ¼, ¼) and 0.01 eV of Gaussian smearing. The meta-GGA r²SCAN and the screened hybrid HSE06 each relaxed all the atoms, at a fixed lattice. The learned potential PET-MAD, which knows no charge, relaxed 48 starts near this site and proposed 23 forms. Rough neutral single points, and then the relaxed states' orbitals, suggested which charges could be stable with the Fermi level between about -0.2 and 5.4 eV on HSE06's scale below. No charge past ±4 was tried, nor past ±2 in a cell that differs from the clean one only by an O atom or an added H. r²SCAN relaxed the likeliest forms, and some that were built by rule, with the charge +3, +2, +1, 0 or −1. In each charge that it held, it also relaxed any new form among the lowest two that another learned potential found from those forms and 32 or more distortions. That search had two rounds, whose starts and forms are counted together, repeats included. The second had more and other distortions, and handed up to twice as many forms to r²SCAN. HSE06 relaxed the lowest of them and further starts, with the charge +3, +2, +1, 0 or −1. Each charge's lowest state was then solved again, in every functional, with a free spin and a search for lower electronic states. A charge counts only if it stays at the defect. Its periodic images are removed by this study's own solution of Komsa and Pasquarello's model, with a Gaussian charge and a fitted dipole between layers of calculated permittivity, lined up at the far atoms. As a check, HSE06 relaxed each state again in a cell of twice the area, without that search. A layer's band edges are calculated apart, in the same functional on a k-mesh, and lined up by the potential at its inner atoms. They are the bulk material's, and lack a thin layer's confinement, though a monolayer's are those of the lone sheet. A crystal's have r²SCAN's shift from spin–orbit coupling, which nothing else has, and a glass's lie in the tails of its bands. No energy has vibrations or temperature.", "known_errors": "Against 10 measured levels of dangling bonds at Si and SiC under SiO₂, HSE06 was 0.58 eV off on average (28% of the gap). That failed our check, as it did no better between like cases than predicting no change. On Si its +1/0 levels were on average 0.31 eV too low (28%), and its 0/−1 levels 0.13 eV too high (12%). On SiC those of a C adatom over a second-layer C, which may not be the measured centre, were 2.01 eV too high (62%). Against 46 measured levels of main-group defects in bulk crystals, placed in the middle of such stacks' channels, HSE06 gave a value for 43, and was 0.13 eV off on average (7% of the gap). That missed our marks, but beat predicting no change between like cases. Against 24 measured levels of transition metals placed likewise, HSE06 was 0.18 eV off on average (13% of the gap). That passed our check. Against 9 measured levels in insulators, which are less surely assigned, HSE06 gave a value for 7, and was 0.54 eV off on average (8% of the insulator's calculated gap), mostly too low. That missed our marks, but beat predicting no change between like cases. Against 36 measured valence offsets at insulators, HSE06 was 0.73 eV off on average (36% of their size), mostly too low. That missed our marks, but beat predicting no change between like cases. HSE06's isotropic hyperfine couplings were a median of 22% from 9 measured ones. That missed our marks, but beat predicting no change between like cases. A 4×4 k-mesh moved r²SCAN's formation energies of seven defects by up to 0.03 eV (about 1%) in a stack on Si that is 12 Å wide, and a Si vacancy's by 0.18 eV (about 5%) in one of 11 Å. The search for forms had one round unless the method says two, and it can miss a lower one, above all in a glass. After one round, a harder search put some charge over 0.1 eV lower in r²SCAN in 18 of 70 random defects, by 0.55 eV on average (19% of those formation energies) and up to 1.3. After two, a third round did so in 8 of 50 others, by 0.47 eV on average (23% of those formation energies) and up to 1.0. A state with fewer than two unpaired electrons had our DFT code's light search for lower electronic states, and its standard one lowered none of 180 such states. In 139 defects, VASP's r²SCAN levels on the same structures differed by 0.02 eV on average (0.8% of the first layer's HSE06 gap).", "notes": ["In charge 0 the atoms ended in different forms in HSE06 and r²SCAN, so part of their difference is one of structure.", "In HSE06's charge +2 and +1 the stack's own anions have bonded to each other (O41–O83), which takes two holes. A level that makes such a bond may be the stack's own, and the search reaches it beside only some defects.", "A cell of twice the area moves HSE06's energy of charge 0 by +0.19 eV, so the values aren't converged to better than that.", "In HSE06's charge +2 and +1 the atoms that have moved or rebonded reach nearly or right across the cell, so that form may need its own periodic images. ", "A level within about 1 eV of an edge of amorphous ZrO₂ may be that of a carrier which the glass traps by itself, beside the defect.", "In the cell of twice the area, the stack rearranged far from the defect in charge −1, so that gives no check."], "conventions": "Edges, levels and orbitals count from each functional's own valence edge of amorphous ZrO₂, where that layer comes nearest to the defect. A formation energy has the Fermi level there, and exchanges atoms with fcc Al and hcp Zr. A solid element has its r²SCAN structure, a dense k-mesh, and no spin unless it's Cr, Mn, Fe, Co or Ni. A hybrid's energy for a metal is a doubtful zero, as the program often warned there of an unstable state, and its search lowered Co and Ni by 0.1 to 0.3 eV an atom. Atoms keep their numbers in the clean stack. The near atoms' places count from the defect's centre, with z across the layers. Each is at its periodic image nearest that, so a bond may cross the cell's edge. An IAO charge is an atom's charge in our DFT code's intrinsic atomic orbitals. A distortion includes any shift of whole layers against each other, which so small a cell can exaggerate.", "the_site_in_the_clean_stack_in_HSE06": {"atoms": [{"atom": "Zr13", "bonds_angstrom": ["O 2.054", "O 2.076", "O 2.106", "O 2.175", "O 2.252", "O 2.257", "O 2.304"], "iao_charge": 1.67}]}, "band_edges_eV": {"HSE06": {"amorphous ZrO₂": {"valence": 0.0, "conduction": 5.06}, "amorphous Al₂O₃": {"valence": -0.04, "conduction": 5.39}}, "HISS": {"amorphous ZrO₂": {"valence": 0.0, "conduction": 5.85}, "amorphous Al₂O₃": {"valence": -0.12, "conduction": 6.39}}, "TASK": {"amorphous ZrO₂": {"valence": 0.0, "conduction": 4.67}, "amorphous Al₂O₃": {"valence": 0.03, "conduction": 6.14}}, "r²SCAN": {"amorphous ZrO₂": {"valence": 0.0, "conduction": 3.99}, "amorphous Al₂O₃": {"valence": 0.04, "conduction": 4.42}}}, "lowest held charges as the Fermi level rises through the gap of amorphous ZrO₂": {"HSE06": ["+2", "+1", "−1"], "HISS": ["+2", "+1", "−1"], "TASK": ["+2", "+1", "−1"], "r²SCAN": ["+2", "+1", "−1"]}, "charge_transition_levels": [{"charges": "+2/+1", "eV": {"HSE06": 1.1, "HISS": 1.51, "TASK": 0.41, "r²SCAN": 0.28}, "against amorphous ZrO₂": {"in the gap": ["HSE06", "HISS", "TASK", "r²SCAN"]}, "in_HSE06": {"both_charges_can_be_the_lowest": true, "note": "The two charges differ in their bonds, so the distortion and any relaxation energy include that rebonding, which may have a barrier.", "from the edges of amorphous ZrO₂, eV": {"over_valence": 1.1, "under_conduction": 3.97}, "from the edges of amorphous Al₂O₃, eV": {"over_valence": 1.14, "under_conduction": 4.3}, "at the fixed atoms of charge +2": {"vertical_level_eV": 2.89, "relaxation_energy_eV": 1.79}}}, {"charges": "+1/0", "eV": {"HSE06": 2.45, "HISS": 3.1, "TASK": 1.52, "r²SCAN": 1.46}, "against amorphous ZrO₂": {"in the gap": ["HSE06", "HISS", "TASK", "r²SCAN"]}, "in_HSE06": {"both_charges_can_be_the_lowest": false, "note": "The two charges differ in their bonds, so the distortion and any relaxation energy include that rebonding, which may have a barrier.", "from the edges of amorphous ZrO₂, eV": {"over_valence": 2.45, "under_conduction": 2.61}, "from the edges of amorphous Al₂O₃, eV": {"over_valence": 2.5, "under_conduction": 2.94}}}, {"charges": "+1/−1", "eV": {"HSE06": 1.74, "HISS": 2.29, "TASK": 0.79, "r²SCAN": 0.89}, "against amorphous ZrO₂": {"in the gap": ["HSE06", "HISS", "TASK", "r²SCAN"]}, "in_HSE06": {"both_charges_can_be_the_lowest": true, "note": "The two charges differ in their bonds, so the distortion and any relaxation energy include that rebonding, which may have a barrier.", "from the edges of amorphous ZrO₂, eV": {"over_valence": 1.74, "under_conduction": 3.32}, "from the edges of amorphous Al₂O₃, eV": {"over_valence": 1.78, "under_conduction": 3.65}}}, {"charges": "0/−1", "eV": {"HSE06": 1.03, "HISS": 1.48, "TASK": 0.06, "r²SCAN": 0.32}, "against amorphous ZrO₂": {"in the gap": ["HSE06", "HISS", "TASK", "r²SCAN"]}, "in_HSE06": {"both_charges_can_be_the_lowest": false, "note": "The two charges differ in their bonds, so the distortion and any relaxation energy include that rebonding, which may have a barrier.", "from the edges of amorphous ZrO₂, eV": {"over_valence": 1.03, "under_conduction": 4.04}, "from the edges of amorphous Al₂O₃, eV": {"over_valence": 1.07, "under_conduction": 4.37}, "at the fixed atoms of charge 0": {"vertical_level_eV": 3.14, "relaxation_energy_eV": 2.11}}}], "U = E(q+1) + E(q−1) − 2E(q), in eV, by q": {"+1": {"HSE06": 1.36, "HISS": 1.58, "TASK": 1.12, "r²SCAN": 1.18}, "0": {"HSE06": -1.43, "HISS": -1.61, "TASK": -1.46, "r²SCAN": -1.14}}, "charge_states": [{"charge": "+2", "formation_energy_eV": {"HSE06": 0.9, "HISS": 0.09, "r²SCAN": 2.69}, "in_HSE06": {"net_spin_moment_mu_B": 1, "atoms": [{"atom": "Al251", "bonds_angstrom": {"O88": 1.74, "O118": 1.762, "O74": 1.801, "O66": 1.851}, "bond_angles_degrees": [83.2, 97.2, 105.6, 110.1, 121.0, 137.2], "iao_charge": 1.31}, {"atom": "O83", "bonds_angstrom": {"O41": 1.291, "Zr19": 2.281}, "bond_angles_degrees": [115.8], "iao_charge": -0.2, "iao_charge_in_the_clean_stack": -0.77}, {"atom": "O41", "bonds_angstrom": {"O83": 1.291, "Zr22": 2.261, "Zr4": 2.35}, "bond_angles_degrees": [112.3, 119.1, 128.3], "iao_charge": -0.22, "iao_charge_in_the_clean_stack": -0.75}, {"atom": "Zr7", "bonds_angstrom": {"O84": 2.03, "O249": 2.057, "O102": 2.065, "O207": 2.085, "O193": 2.169, "O109": 2.22}, "iao_charge": 1.56, "iao_charge_in_the_clean_stack": 1.57}, {"atom": "O52", "bonds_angstrom": {"Zr5": 2.035, "Zr9": 2.055, "Zr16": 2.189}, "bond_angles_degrees": [104.4, 110.5, 145.0], "iao_charge": -0.77, "iao_charge_in_the_clean_stack": -0.8}, {"atom": "Zr8", "bonds_angstrom": {"O213": 1.955, "O226": 2.034, "O103": 2.065, "O77": 2.109, "O82": 2.126, "O90": 2.23}, "iao_charge": 1.6, "iao_charge_in_the_clean_stack": 1.59}, {"atom": "Zr15", "bonds_angstrom": {"O44": 1.982, "O221": 2.042, "O50": 2.087, "O179": 2.091, "O103": 2.19, "O226": 2.197}, "iao_charge": 1.63, "iao_charge_in_the_clean_stack": 1.63}, {"atom": "O66", "bonds_angstrom": {"Al158": 1.766, "Al251": 1.851, "Zr29": 2.181}, "bond_angles_degrees": [100.6, 107.4, 125.9], "iao_charge": -0.9, "iao_charge_in_the_clean_stack": -0.89}], "new_bonds_angstrom": {"Zr2–O100": 2.7, "Zr8–O90": 2.23, "Zr9–O237": 2.26, "Zr19–O234": 2.72, "Zr22–O53": 2.29, "Zr22–O103": 2.62, "Zr40–O111": 2.6, "O41–O83": 1.29, "O66–Al251": 1.85, "O74–Al251": 1.8, "O88–Al251": 1.74, "O118–Al251": 1.76}, "broken_bonds_angstrom": {"Zr7–O52": 3.19, "Zr8–O41": 3.09, "Zr15–O66": 3.19, "Zr17–O93": 3.02, "Zr28–O90": 3.31, "Zr36–O237": 3.36, "Zr38–O46": 2.91, "Zr39–O83": 3.31, "Zr40–O50": 3.28, "O86–Al161": 2.74}, "largest_move_of_a_host_atom_angstrom": {"within 5 Å": 1.11, "beyond": 0.71}, "hirshfeld_spins": {"O83": 0.48, "O41": 0.42}, "hyperfine_couplings_MHz": [{"atom": "O83", "isotope": "O-17", "isotropic": -46.5, "principal_values": [-227.6, 41.8, 46.3]}, {"atom": "O41", "isotope": "O-17", "isotropic": -46.7, "principal_values": [-207.3, 31.8, 35.5]}, {"atom": "O77", "isotope": "O-17", "isotropic": -5.6, "principal_values": [-16.6, -0.2, -0.1]}, {"atom": "O64", "isotope": "O-17", "isotropic": -3.6, "principal_values": [-10.5, -0.2, -0.1]}], "included_correction_for_periodic_images_eV": -0.01, "near_atoms_angstrom": {"Al251": [0.51, 0.68, 0.29], "O74": [1.12, -0.95, 0.75], "O88": [-0.76, 0.79, 1.48], "O118": [0.02, 1.51, -1.19], "O83": [-0.89, -1.51, -1.33], "O66": [1.55, 2.19, 0.54], "O216": [1.3, -0.32, -2.66], "O82": [-3.04, 0.22, 0.01], "Al131": [-2.5, 0.99, 1.47], "O41": [-2.12, -1.83, -1.56], "Al156": [2.79, -0.69, 1.45], "Zr39": [1.26, -3.13, 0.6], "O44": [3.41, -0.26, -0.15], "Zr14": [-0.13, 1.33, -3.2], "Al124": [-0.66, 0.75, 3.37], "Zr19": [0.63, -2.27, -2.85], "Zr29": [0.54, 3.6, -0.79], "O213": [-2.09, 1.32, -2.81], "Al158": [1.78, 2.4, 2.28], "Zr22": [-3.59, -1.84, 0.16], "Zr8": [-3.75, 0.78, -1.92], "Zr15": [4.52, 1.38, -0.29], "O179": [3.9, 1.61, -2.28], "O77": [-3.59, -0.7, -3.42], "Zr4": [-3.07, -2.63, -3.55], "O103": [-5.3, -0.29, -1.08], "O226": [-4.74, 2.39, -1.19], "O50": [4.34, 3.45, -0.1], "O221": [5.37, 1.85, 1.5], "O90": [-4.41, 1.78, -3.8], "Zr9": [-0.96, -5.46, -3.17], "Zr16": [1.48, -4.23, -5.34], "Zr5": [-1.33, 3.95, -5.95], "O52": [-0.16, 5.35, -5.05], "O84": [0.01, -3.42, -6.58], "O249": [-2.77, -5.34, -6.28], "O102": [-1.96, -2.33, -8.21], "Zr7": [-1.58, -4.25, -7.54], "O207": [-0.47, 4.99, -7.75], "O109": [-0.52, -4.09, -9.49], "O193": [-2.77, -5.26, -9.04]}}, "higher_forms_without_the_electronic_search": {"r²SCAN": [{"eV_higher": 0.39, "net_spin_moment_mu_B": 1, "new_bonds_angstrom": {"Zr8–O90": 2.32, "Zr9–O237": 2.35, "Zr19–O234": 2.71, "Zr22–O53": 2.28, "O41–O83": 1.47, "O74–Al251": 1.77, "O83–Al251": 1.9, "O88–Al251": 1.73, "O118–Al251": 1.8}, "broken_bonds_angstrom": {"Zr7–O52": 3.16, "Zr17–O93": 3.07, "Zr28–O90": 3.35, "Zr36–O237": 3.34, "Zr39–O83": 3.42, "Zr40–O50": 3.12, "O86–Al161": 2.68}}]}}, {"charge": "+1", "formation_energy_eV": {"HSE06": 1.99, "HISS": 1.6, "r²SCAN": 2.97}, "in_HSE06": {"net_spin_moment_mu_B": 0, "atoms": [{"atom": "Al251", "bonds_angstrom": {"O88": 1.747, "O118": 1.775, "O74": 1.789, "O83": 1.932}, "bond_angles_degrees": [93.3, 97.2, 104.2, 105.0, 125.8, 134.8], "iao_charge": 1.29}, {"atom": "Zr15", "bonds_angstrom": {"O44": 2.037, "O50": 2.044, "O66": 2.05, "O221": 2.078, "O179": 2.116, "O245": 2.529}, "iao_charge": 1.66, "iao_charge_in_the_clean_stack": 1.63}, {"atom": "O103", "bonds_angstrom": {"Zr8": 1.992, "Zr27": 2.046, "Zr22": 2.181}, "bond_angles_degrees": [97.2, 98.8, 156.6], "iao_charge": -0.74, "iao_charge_in_the_clean_stack": -0.79}, {"atom": "O226", "bonds_angstrom": {"Zr2": 2.004, "Zr8": 2.031, "Zr40": 2.175}, "bond_angles_degrees": [103.8, 121.2, 134.3], "iao_charge": -0.74, "iao_charge_in_the_clean_stack": -0.79}, {"atom": "Zr27", "bonds_angstrom": {"O215": 2.043, "O103": 2.046, "O117": 2.113, "O44": 2.143, "O93": 2.254, "O53": 2.311, "O110": 2.395}, "iao_charge": 1.66, "iao_charge_in_the_clean_stack": 1.65}, {"atom": "O192", "bonds_angstrom": {"Zr39": 2.011, "Zr19": 2.065, "Zr23": 2.464}, "bond_angles_degrees": [106.8, 117.2, 122.0], "iao_charge": -0.8, "iao_charge_in_the_clean_stack": -0.81}, {"atom": "Zr28", "bonds_angstrom": {"O222": 1.944, "O57": 2.036, "O58": 2.062, "O79": 2.117, "O89": 2.121, "O184": 2.522}, "iao_charge": 1.62, "iao_charge_in_the_clean_stack": 1.62}, {"atom": "O90", "bonds_angstrom": {"Zr40": 2.037, "Zr6": 2.205, "Zr8": 2.265}, "bond_angles_degrees": [85.0, 100.5, 172.7], "iao_charge": -0.81, "iao_charge_in_the_clean_stack": -0.81}], "new_bonds_angstrom": {"Zr8–O90": 2.27, "Zr9–O237": 2.29, "Zr15–O245": 2.53, "Zr19–O234": 2.67, "Zr22–O53": 2.4, "Zr22–O103": 2.18, "O41–O83": 1.44, "O74–Al251": 1.79, "O83–Al251": 1.93, "O88–Al251": 1.75, "O118–Al251": 1.78}, "broken_bonds_angstrom": {"Zr15–O103": 3.49, "Zr15–O226": 2.91, "Zr27–O192": 2.87, "Zr28–O90": 3.23, "Zr36–O237": 3.29, "Zr39–O83": 3.35, "O86–Al161": 2.7}, "largest_move_of_a_host_atom_angstrom": {"within 5 Å": 1.08, "beyond": 0.78}, "included_correction_for_periodic_images_eV": -0.01, "near_atoms_angstrom": {"Al251": [-0.1, 0.03, -0.09], "O74": [1.09, -1.08, 0.65], "O88": [-0.79, 0.64, 1.4], "O118": [0.0, 1.47, -1.13], "O83": [-0.87, -1.34, -1.2], "O216": [1.26, -0.34, -2.6], "Al131": [-2.51, 0.97, 1.51], "O82": [-3.09, 0.27, 0.06], "O66": [1.84, 2.52, 0.32], "O41": [-2.24, -1.51, -1.6], "Al156": [2.76, -0.75, 1.33], "Zr14": [-0.18, 1.29, -3.18], "Al124": [-0.61, 0.72, 3.32], "O245": [2.58, 0.9, 2.13], "Zr39": [1.25, -3.24, 0.56], "O44": [3.58, -0.28, -0.16], "Zr19": [0.53, -2.26, -2.79], "Zr29": [0.48, 3.61, -0.84], "O192": [1.78, -3.09, -1.37], "Zr22": [-3.59, -1.85, 0.07], "Zr15": [3.72, 1.74, 0.04], "O110": [3.16, -2.54, 0.97], "Zr8": [-3.8, 0.61, -1.92], "O179": [3.78, 1.49, -2.06], "Zr27": [4.43, -2.06, -1.0], "O215": [3.9, -1.62, -2.92], "O103": [-5.04, -0.7, -1.07], "O226": [-4.72, 2.29, -1.24], "Zr6": [-2.86, 0.7, -4.79], "O50": [4.33, 3.6, -0.53], "Zr2": [-4.52, 3.44, 0.39], "O53": [-4.59, -2.9, -1.85], "O221": [5.22, 2.05, 1.44], "O117": [-5.38, -2.45, 0.71], "O90": [-4.5, 1.75, -3.75], "O93": [4.27, -4.31, -1.14], "Zr23": [2.83, -5.06, -2.41], "O89": [4.04, 1.94, -4.6], "O58": [3.79, -0.58, -5.18], "Zr40": [5.05, 2.92, -2.92], "O57": [-4.47, -0.03, -6.01], "Zr28": [4.73, 0.88, -6.3], "O184": [3.39, 2.94, -6.86], "O222": [3.71, 0.25, -7.83], "O79": [-4.97, 2.09, -7.45]}}, "higher_forms_without_the_electronic_search": {"HSE06": [{"eV_higher": 0.1, "net_spin_moment_mu_B": 0, "new_bonds_angstrom": {"Zr8–O90": 2.31, "Zr9–O237": 2.33, "Zr17–O66": 2.21, "Zr22–O53": 2.26, "O41–O83": 1.44, "O74–Al251": 1.78, "O83–Al251": 1.92, "O88–Al251": 1.74, "O118–Al251": 1.79}, "broken_bonds_angstrom": {"Zr7–O52": 3.16, "Zr15–O66": 3.13, "Zr17–O81": 2.85, "Zr17–O93": 3.34, "Zr28–O90": 3.31, "Zr36–O237": 3.32, "Zr39–O83": 3.5, "O86–Al161": 2.72}}], "r²SCAN": [{"eV_higher": 0.12, "net_spin_moment_mu_B": 0, "new_bonds_angstrom": {"Zr8–O90": 2.34, "Zr9–O237": 2.32, "Zr17–O66": 2.27, "Zr19–O234": 2.72, "Zr22–O53": 2.26, "O41–O83": 1.47, "O74–Al251": 1.78, "O83–Al251": 1.91, "O88–Al251": 1.74, "O118–Al251": 1.79}, "broken_bonds_angstrom": {"Zr7–O52": 3.17, "Zr15–O66": 2.97, "Zr17–O93": 3.31, "Zr28–O90": 3.31, "Zr36–O237": 3.31, "Zr39–O83": 3.49, "O86–Al161": 2.68}}, {"eV_higher": 0.17, "net_spin_moment_mu_B": 0, "new_bonds_angstrom": {"Zr2–O100": 2.66, "Zr8–O90": 2.27, "Zr17–O66": 2.38, "Zr19–O234": 2.68, "Zr22–O53": 2.21, "Zr36–O52": 2.18, "Zr40–O111": 2.32, "O41–O83": 1.46, "O74–Al251": 1.77, "O83–Al251": 1.92, "O88–Al251": 1.74, "O118–Al251": 1.79}, "broken_bonds_angstrom": {"Zr3–O207": 2.96, "Zr7–O52": 3.58, "Zr8–O41": 2.9, "Zr15–O66": 3.14, "Zr17–O93": 3.4, "Zr28–O90": 3.39, "Zr36–O89": 2.88, "Zr36–O184": 3.48, "Zr37–O86": 3.12, "Zr39–O83": 3.54, "Zr40–O50": 3.27}}, {"eV_higher": 0.31, "net_spin_moment_mu_B": 0, "new_bonds_angstrom": {"Zr9–O237": 2.3, "Zr19–O234": 2.67, "Zr22–O53": 2.41, "O41–O83": 1.46, "O66–Al251": 1.87, "O74–Al251": 1.81, "O88–Al251": 1.75, "O118–Al251": 1.78}, "broken_bonds_angstrom": {"Zr7–O52": 3.08, "Zr15–O66": 3.22, "Zr28–O90": 2.95, "Zr36–O237": 3.21, "Zr39–O83": 3.34, "O86–Al161": 2.67}}, {"eV_higher": 0.63, "net_spin_moment_mu_B": 0, "new_bonds_angstrom": {"Zr19–O215": 2.52, "O66–Al251": 1.86, "O74–Al251": 1.96, "O83–O216": 1.47, "O83–Al251": 1.89, "O88–Al251": 1.76, "O118–Al251": 1.91}, "broken_bonds_angstrom": {"Zr15–O66": 3.12, "Zr27–O192": 3.07, "Zr39–O83": 3.15}}, {"eV_higher": 1.25, "net_spin_moment_mu_B": 0, "new_bonds_angstrom": {"Zr9–O237": 2.38, "O44–Al251": 1.91, "O74–Al251": 1.87, "O83–Al251": 1.82, "O88–O118": 1.48, "O88–Al251": 1.89, "O216–Al251": 1.87}, "broken_bonds_angstrom": {"Zr7–O52": 3.22, "Zr36–O237": 3.29, "O86–Al161": 2.68, "O88–Al124": 3.36}}]}}, {"charge": "0", "formation_energy_eV": {"HSE06": 4.45, "HISS": 4.7, "r²SCAN": 4.43}, "in_HSE06": {"net_spin_moment_mu_B": 1, "atoms": [{"atom": "Al251", "bonds_angstrom": {"O88": 1.748, "O118": 1.787, "O74": 1.795, "O83": 1.823}, "bond_angles_degrees": [88.5, 96.9, 101.5, 104.2, 125.0, 145.3], "iao_charge": 1.29}, {"atom": "O83", "bonds_angstrom": {"Al251": 1.823, "Zr19": 2.215}, "bond_angles_degrees": [125.1], "iao_charge": -0.63, "iao_charge_in_the_clean_stack": -0.77}, {"atom": "O41", "bonds_angstrom": {"Zr22": 2.074, "Zr4": 2.15, "Zr8": 2.184}, "bond_angles_degrees": [95.9, 103.6, 117.1], "iao_charge": -0.67, "iao_charge_in_the_clean_stack": -0.75}, {"atom": "Zr3", "bonds_angstrom": {"O175": 2.05, "O184": 2.057, "O46": 2.112, "O75": 2.139, "O219": 2.189, "O86": 2.406, "O199": 2.431}, "iao_charge": 1.59, "iao_charge_in_the_clean_stack": 1.58}, {"atom": "O207", "bonds_angstrom": {"Zr7": 2.081, "Zr18": 2.087, "Zr5": 2.135}, "bond_angles_degrees": [93.0, 100.1, 132.1], "iao_charge": -0.78, "iao_charge_in_the_clean_stack": -0.81}, {"atom": "Zr7", "bonds_angstrom": {"O84": 2.039, "O102": 2.057, "O249": 2.062, "O207": 2.081, "O193": 2.153, "O109": 2.244, "O114": 2.737}, "iao_charge": 1.54, "iao_charge_in_the_clean_stack": 1.57}, {"atom": "O52", "bonds_angstrom": {"Zr5": 2.086, "Zr9": 2.123, "Zr36": 2.262, "Zr16": 2.4}, "bond_angles_degrees": [95.1, 102.3, 102.6, 104.2, 121.1, 133.7], "iao_charge": -0.8, "iao_charge_in_the_clean_stack": -0.8}, {"atom": "Zr17", "bonds_angstrom": {"O50": 2.046, "O201": 2.093, "O197": 2.111, "O210": 2.119, "O85": 2.15, "O81": 2.449}, "iao_charge": 1.69, "iao_charge_in_the_clean_stack": 1.7}], "new_bonds_angstrom": {"Zr19–O234": 2.5, "Zr22–O53": 2.38, "Zr36–O52": 2.26, "Zr40–O111": 2.34, "O74–Al251": 1.8, "O83–Al251": 1.82, "O88–Al251": 1.75, "O118–Al251": 1.79}, "broken_bonds_angstrom": {"Zr3–O207": 2.86, "Zr7–O52": 3.65, "Zr17–O93": 2.96, "Zr27–O192": 2.88, "Zr36–O184": 3.36, "Zr37–O86": 2.94, "Zr39–O83": 3.02, "Zr40–O50": 3.3, "Zr40–O226": 3.06}, "largest_move_of_a_host_atom_angstrom": {"within 5 Å": 0.71, "beyond": 0.82}, "hirshfeld_spins": {"O83": 0.59, "O41": 0.28}, "hyperfine_couplings_MHz": [{"atom": "O83", "isotope": "O-17", "isotropic": -106.0, "principal_values": [-308.9, -5.2, -3.7]}, {"atom": "O41", "isotope": "O-17", "isotropic": -117.0, "principal_values": [-216.9, -67.4, -66.7]}, {"atom": "O74", "isotope": "O-17", "isotropic": -12.0, "principal_values": [-24.9, -5.5, -5.4]}, {"atom": "Al251", "isotope": "Al-27", "isotropic": -20.0, "principal_values": [-22.2, -21.8, -15.9]}], "localised_orbitals": [{"eV": 2.85, "spin": "down", "filling": 0.0, "share_on_the_near_atoms": 0.85, "largest_shares": {"O83": 0.52, "O41": 0.23}}], "included_correction_for_periodic_images_eV": 0.0, "near_atoms_angstrom": {"Al251": [0.0, 0.0, 0.0], "O88": [-0.83, 0.59, 1.42], "O118": [-0.15, 1.4, -1.1], "O74": [1.14, -1.09, 0.85], "O83": [-0.53, -1.42, -1.01], "O216": [1.29, -0.28, -2.59], "O66": [1.83, 2.44, 0.39], "Al131": [-2.55, 0.96, 1.57], "Al156": [2.81, -0.69, 1.43], "O82": [-3.28, 0.15, 0.25], "O41": [-2.56, -1.39, -1.62], "Zr14": [-0.27, 1.17, -3.17], "O44": [3.42, -0.23, -0.15], "Al124": [-0.59, 0.67, 3.33], "Zr39": [1.3, -3.2, 0.61], "Zr29": [0.61, 3.43, -0.78], "Zr19": [0.53, -2.18, -2.8], "Zr22": [-3.42, -1.98, 0.17], "Zr8": [-3.62, 0.51, -1.77], "Zr4": [-3.17, -2.45, -3.39], "O201": [3.21, 3.51, 2.39], "O85": [2.16, 4.92, -0.76], "O197": [1.93, -4.89, 1.56], "O50": [4.41, 3.5, -0.3], "Zr36": [1.61, 3.41, -4.64], "Zr17": [3.54, 4.93, 0.89], "Zr9": [-1.05, -5.26, -3.2], "O81": [4.1, -4.44, 2.63], "O114": [-2.61, -2.42, -5.64], "O52": [0.01, 4.98, -4.88], "Zr16": [1.54, -4.23, -5.37], "O75": [0.57, 2.97, -6.61], "O84": [-0.13, -3.53, -6.4], "Zr5": [-1.45, 3.99, -5.99], "O210": [-5.42, 5.43, 0.61], "O175": [2.21, 4.93, -6.06], "O184": [3.73, 3.02, -7.21], "O102": [-1.94, -2.25, -8.19], "O249": [-2.88, -5.34, -6.29], "Zr7": [-1.71, -4.18, -7.53], "Zr3": [2.01, 3.95, -7.85], "O199": [1.38, 1.79, -8.76], "O207": [-0.63, 5.04, -7.65], "O109": [-0.48, -4.04, -9.41], "O219": [2.78, -5.12, -8.56], "O46": [1.04, 4.2, -9.71], "O193": [-2.74, -5.21, -9.12], "Zr18": [-0.93, 4.87, -9.71], "O86": [3.55, 3.61, -9.67]}}, "change of HSE06's formation energy in a cell of twice the area, eV": 0.19, "higher_forms_without_the_electronic_search": {"HSE06": [{"eV_higher": 0.17, "net_spin_moment_mu_B": 1, "new_bonds_angstrom": {"Zr19–O234": 2.49, "O66–Al251": 1.95, "O74–Al251": 1.9, "O83–Al251": 1.92, "O88–Al251": 1.77, "O118–Al251": 1.88}, "broken_bonds_angstrom": {"Zr6–O234": 2.86, "Zr15–O66": 3.23, "Zr39–O83": 3.05}}], "r²SCAN": [{"eV_higher": 0.19, "net_spin_moment_mu_B": 1, "new_bonds_angstrom": {"Zr19–O234": 2.51, "O66–Al251": 1.96, "O74–Al251": 1.9, "O83–Al251": 1.93, "O88–Al251": 1.77, "O118–Al251": 1.88}, "broken_bonds_angstrom": {"Zr6–O234": 2.86, "Zr15–O66": 3.19}}]}}, {"charge": "−1", "formation_energy_eV": {"HSE06": 5.47, "HISS": 6.18, "r²SCAN": 4.75}, "in_HSE06": {"net_spin_moment_mu_B": 0, "atoms": [{"atom": "Al251", "bonds_angstrom": {"O88": 1.745, "O118": 1.778, "O74": 1.79, "O66": 1.821}, "bond_angles_degrees": [87.1, 96.6, 106.2, 107.1, 118.0, 139.2], "iao_charge": 1.3}, {"atom": "Zr4", "bonds_angstrom": {"O77": 2.032, "O250": 2.094, "O41": 2.094, "O54": 2.113, "O246": 2.189, "O53": 2.191}, "iao_charge": 1.61, "iao_charge_in_the_clean_stack": 1.61}, {"atom": "O114", "bonds_angstrom": {"Zr21": 2.116, "Zr1": 2.12, "Zr7": 2.312}, "bond_angles_degrees": [93.2, 98.6, 110.9], "iao_charge": -0.83, "iao_charge_in_the_clean_stack": -0.87}, {"atom": "Zr15", "bonds_angstrom": {"O44": 1.976, "O179": 2.05, "O221": 2.094, "O103": 2.099, "O50": 2.155, "O226": 2.2}, "iao_charge": 1.61, "iao_charge_in_the_clean_stack": 1.63}, {"atom": "O66", "bonds_angstrom": {"Al158": 1.77, "Al251": 1.821, "Zr29": 2.164}, "bond_angles_degrees": [99.8, 110.1, 124.6], "iao_charge": -0.91, "iao_charge_in_the_clean_stack": -0.89}], "new_bonds_angstrom": {"Zr22–O53": 2.47, "Zr24–O83": 2.35, "O66–Al251": 1.82, "O74–Al251": 1.79, "O88–Al251": 1.75, "O118–Al251": 1.78}, "broken_bonds_angstrom": {"Zr4–O114": 2.85, "Zr15–O66": 3.27}, "largest_move_of_a_host_atom_angstrom": {"within 5 Å": 1.87, "beyond": 0.34}, "included_correction_for_periodic_images_eV": 0.03, "near_atoms_angstrom": {"Al251": [0.4, 0.59, 0.21], "O74": [1.05, -1.01, 0.66], "O88": [-0.79, 0.69, 1.49], "O118": [-0.28, 1.42, -1.2], "O66": [1.49, 2.04, 0.42], "O216": [1.12, -0.45, -2.49], "Al131": [-2.51, 0.96, 1.58], "Al156": [2.73, -0.74, 1.44], "O82": [-3.3, 0.17, 0.29], "O41": [-2.56, -1.48, -1.52], "O44": [3.4, -0.31, -0.12], "Zr39": [1.16, -3.17, 0.55], "Zr14": [-0.28, 1.12, -3.27], "Al124": [-0.6, 0.74, 3.38], "Zr29": [0.53, 3.42, -0.95], "Zr19": [0.59, -2.46, -2.59], "Al158": [1.76, 2.36, 2.14], "O83": [-0.22, -3.58, -1.0], "O179": [3.75, 1.48, -2.24], "Zr15": [4.56, 1.27, -0.37], "O250": [-1.21, -3.13, -3.51], "Zr4": [-3.2, -2.53, -3.21], "O226": [-4.66, 2.16, -1.32], "O77": [-3.86, -0.65, -3.6], "O103": [-5.39, -0.35, -1.19], "O50": [4.42, 3.42, -0.45], "O53": [-4.75, -2.87, -1.7], "O221": [5.35, 1.95, 1.45], "Zr21": [-0.59, -1.58, -5.8], "O54": [-3.09, -4.6, -2.78], "O114": [-2.44, -2.6, -5.95], "O246": [-4.76, -3.48, -4.41], "Zr1": [-3.76, -1.56, -7.24], "Zr7": [-1.61, -4.13, -7.47]}}, "higher_forms_without_the_electronic_search": {"HSE06": [{"eV_higher": 0.09, "net_spin_moment_mu_B": 0, "new_bonds_angstrom": {"Zr22–O53": 2.47, "Zr36–O52": 2.25, "Zr40–O111": 2.31, "O74–Al251": 1.81, "O83–Al251": 1.8, "O88–Al251": 1.77, "O118–Al251": 1.8}, "broken_bonds_angstrom": {"Zr3–O207": 2.92, "Zr7–O52": 3.65, "Zr36–O184": 3.4, "Zr37–O86": 3.02, "Zr40–O50": 3.28, "Zr40–O226": 2.99}}], "r²SCAN": [{"eV_higher": 0.18, "net_spin_moment_mu_B": 0, "new_bonds_angstrom": {"Zr22–O53": 2.48, "Zr36–O52": 2.41, "O74–Al251": 1.82, "O83–Al251": 1.8, "O88–Al251": 1.76, "O118–Al251": 1.81}, "broken_bonds_angstrom": {"Zr7–O52": 3.61, "Zr36–O184": 3.16}}, {"eV_higher": 0.27, "net_spin_moment_mu_B": 0, "new_bonds_angstrom": {"O66–Al251": 2.05, "O74–Al251": 1.91, "O83–Al251": 1.89, "O88–Al251": 1.79, "O118–Al251": 1.89}, "broken_bonds_angstrom": {"Zr15–O66": 3.11}}, {"eV_higher": 0.48, "net_spin_moment_mu_B": 0, "new_bonds_angstrom": {"O66–Al251": 1.89, "O74–Al155": 2.08, "O83–Al251": 1.8, "O88–Al251": 1.77, "O118–Al251": 1.8}, "broken_bonds_angstrom": {"Zr15–O66": 3.06, "Zr27–O192": 2.84}}, {"eV_higher": 0.64, "net_spin_moment_mu_B": 0, "new_bonds_angstrom": {"Zr17–O66": 2.34, "Zr36–O52": 2.3, "O44–Al251": 1.88, "O74–Al251": 1.91, "O83–Al251": 1.85, "O88–Al134": 1.98, "O115–Al126": 2.12, "O118–Al251": 1.81, "Al128–O195": 2.1, "Al133–O232": 1.98, "O216–Al251": 1.92}, "broken_bonds_angstrom": {"Zr7–O52": 3.64, "Zr17–O81": 2.88, "Zr27–O44": 2.99, "Zr36–O184": 3.21, "Al124–O232": 3.06}}, {"eV_higher": 0.93, "net_spin_moment_mu_B": 0, "new_bonds_angstrom": {"Zr19–O234": 2.51, "Zr21–O250": 2.59, "Zr22–O53": 2.51, "Zr24–O83": 2.62, "O44–Al251": 1.98, "O66–Al251": 1.91, "O74–Al251": 1.84, "O88–Al134": 2.07, "O115–Al126": 2.14, "O118–Al251": 1.85, "Al128–O195": 2.08, "Al133–O232": 2.01, "O216–Al251": 1.89}, "broken_bonds_angstrom": {"Zr6–O234": 3.0, "Zr7–O52": 3.21, "Al124–O232": 2.95}}]}}], "to_add_to_HSE06's_formation_energies_eV": {"with Zr from amorphous ZrO₂ that is in equilibrium with the element O": -10.32, "with Al from amorphous Al₂O₃ that is in equilibrium with the element O": 7.49}, "HSE06's levels beyond that range, without the electronic search, eV": {"+3/+2": -0.49}, "charges_tried_and_not_held": {"r²SCAN": {"+3": "the charge or a change of bonds went elsewhere in the stack"}}, "agreement_of_the_functionals": {"formation_energies_of_one_sign": "4 of 4"}, "run_times": ["r²SCAN relaxation in our DFT code, 31 runs (250 atoms): 46 to 1,269 s each on 16 vCPUs (AMD EPYC, AMD EPYC 9755, Intel Xeon, Intel Xeon 6975P-C).", "search of the defect's forms with the learned potential PET-MAD, 2 runs (250 atoms): 233 to 371 s each on 16 vCPUs (AMD EPYC).", "r²SCAN single point with a search for lower states in our DFT code, 5 runs (250 atoms): 138 to 319 s each on 16 vCPUs (AMD EPYC, Intel Xeon).", "r²SCAN rough single points on the proposed forms in our DFT code, 4 runs (250 atoms): 79 to 295 s each on 16 vCPUs (AMD EPYC, Intel Xeon).", "relaxations with a learned potential, and not DFT, 7 runs (250 atoms): 9 to 19 s each on one shared H100.", "r²SCAN relaxation in our DFT code, 3 runs (250 atoms): 14 to 19 s each on one H100.", "r²SCAN single point with a search for lower states in our DFT code, 2 runs (250 atoms): 14 to 16 s each on one H100.", "HSE06 relaxation in our DFT code (250 atoms): 357 s on 16 vCPUs (AMD EPYC).", "HSE06 single point with a search for lower states in our DFT code (250 atoms): 613 s on 32 vCPUs (AMD EPYC).", "HSE06 relaxation in our DFT code, 13 runs (250 to 500 atoms): 19 to 120 s each on one H100.", "HSE06 single point with a search for lower states in our DFT code, 6 runs (250 atoms): 37 to 39 s each on one H100.", "HISS single point with a search for lower states in our DFT code, 4 runs (250 atoms): 58 to 72 s each on one H100.", "HISS single point with a search for lower states in our DFT code (250 atoms): 638 s on 32 vCPUs (AMD EPYC).", "TASK single point with a search for lower states in our DFT code, 4 runs (250 atoms): 15 to 21 s each on one H100.", "TASK single point with a search for lower states in our DFT code (250 atoms): 159 s on 16 vCPUs (AMD EPYC)."]}